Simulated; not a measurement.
{"material": "amorphous SiO₂/largely crystalline HfO₂ with an oxide layer of 50% Li and 50% U", "family": "dipole layers between amorphous silica and largely crystalline hafnia", "design": {"dopant": "Li", "codopant": "U", "share": 50}, "added_cations_1e14_per_cm2": {"Li": 3.63, "U": 3.63}, "method": "Learned potentials made this structure. NEP89 quenched the two films, and PET-MAD relaxed them, and then, with every mass set to 25 u, melted the middle of the stack at 5000 K, held it at 3200 K for 4.5 ps, cooled it to 1400 K in 9 ps and then to 100 K, and relaxed it. r²SCAN at 500 eV (PAW, Γ point, dipole correction) then relaxed it for up to 12 steps, towards 0.12 eV/Å. Atoms tagged 0 stayed where the potentials put them, and those tagged 2 moved as one body. The undoped stacks' and crystalline oxides' values were calculated beforehand in the DFT code, with the same PAW files. A threshold shift is the vacuum step of a blank, which is the same stack with a layer of HfO₂, less this stack's.", "check_against_measurements": "This method missed its check: for six elements, differences between mean shifts were 0.32 V off, where 0.25 was allowed and predicting no change gives 0.44. That supports a large change's direction, and not its size. The other quantities are unchecked. No measured shift was compared for Li. No measured shift was compared for U.", "limits": "There is no silicon channel, gate metal or fixed charge, and the layer was put at the interface by hand. The potentials have no explicit long-range electrostatics. PET-MAD's energies favour large dipoles more than r²SCAN's do, so it probably exaggerates differences between layers. The slab's free faces can set its gap. The melt's height is fixed by an assumed volume for each oxide, which the added thickness mostly repeats.", "note": "This is one small glass. Its step scatters from glass to glass by 0.6 to 1.2 V, depending on the layer, so only the mean of many is a prediction. A state's shares are as the DFT code divides it among the atoms, and another division would give other shares.", "zero_of_the_shifts": "The blank only adds HfO₂ to HfO₂, which should shift nothing, yet its vacuum step lies 0.26 ± 0.05 V from that of the stack with no layer, for an unknown cause. So the zero of these shifts is unsure by about that much, and those from the blank were mostly more negative than the measured ones.", "threshold_shift_of_all_cells_V": {"mean": -0.603, "standard_error": 0.077, "cells": 122, "mean_from_the_stack_with_no_layer": -0.338}, "r2SCAN": {"vacuum_step_hafnia_less_silica_eV": 0.711, "slab_gap_eV": 0.986, "highest_filled_state_shares": {"O": 0.96, "Si": 0.0, "Hf": 0.04, "U": 0.0, "Li": 0.0}, "lowest_empty_state_shares": {"O": 0.1, "Si": 0.0, "Hf": 0.0, "U": 0.89, "Li": 0.0}, "threshold_shift_V": -2.319, "largest_force_left_eV_per_angstrom": 0.092, "dopants": {"Li": {"effective_coordination_number": 3.43, "oxygen_bond_angstrom": 2.006, "share_of_its_oxygens_on_Si": 0.59, "share_of_its_oxygens_on_Hf": 0.35}, "U": {"effective_coordination_number": 5.06, "oxygen_bond_angstrom": 2.058, "share_of_its_oxygens_on_Si": 0.15, "share_of_its_oxygens_on_Hf": 0.65}}, "Si_O_Si_bridges": 45, "oxygens_on_one_Si": 6, "O_O_bonds": 0}, "structure_from_the_learned_potentials": {"cell_angstrom": [10.5, 10.5, 29.0], "elements": "O O O Si O Si O Si O O O Si Si O Si O Si O O Si O O O Si Si O O O Si Si O Si O Si O Si O Si O Si O O Si O Si O O O O Si O O O O O O O O O O Si O Si O Si O O O O O Si O Hf Hf O Hf O O O O O O Hf O Hf Hf O Hf O Hf O O O O O Hf Hf Hf O O Hf O Hf O O O O Hf Hf O O O Hf O O O Hf O O Hf O O O Hf O O O O O O Hf O Hf O O O Hf O O Hf O O Hf O O O O O O U O O U Li O O O U O U O O Li Li O Li", "tags": "1110100110100011111010010000001110010101011001001011010100111100100011102221121221221211112211121112121211212121221211222122212121112122121212211111111111111111111111", "positions_angstrom": [[2.316, 5.534, 9.762], [3.021, 1.222, 11.686], [4.735, 0.509, 9.914], [3.048, 6.274, 8.496], [5.513, 5.655, 10.03], [3.704, 4.766, 6.031], [3.866, 1.414, 7.541], [3.533, 10.438, 10.884], [9.612, 0.36, 11.919], [5.513, 8.206, 5.416], [5.511, 5.444, 12.707], [8.765, 9.824, 6.349], [5.03, 0.634, 8.358], [2.208, 0.648, 5.592], [9.766, 1.413, 10.697], [4.436, 9.352, 11.733], [5.622, 7.063, 9.112], [6.928, 10.354, 11.689], [8.334, 1.43, 9.887], [8.962, 6.721, 6.54], [8.328, 7.159, 14.632], [8.94, 5.704, 7.82], [10.147, 10.12, 5.504], [1.034, 4.593, 10.165], [7.987, 1.631, 8.336], [7.657, 6.452, 5.57], [0.04, 3.918, 8.977], [5.44, 9.821, 7.467], [5.764, 9.775, 5.86], [8.961, 4.293, 8.616], [7.852, 1.712, 13.364], [6.018, 8.971, 11.533], [0.461, 1.01, 9.709], [3.611, 1.467, 5.941], [2.461, 5.691, 5.428], [8.13, 8.004, 13.343], [8.666, 0.412, 7.539], [8.213, 3.845, 11.397], [1.766, 6.825, 7.675], [0.907, 9.94, 9.242], [6.324, 6.992, 7.614], [8.164, 4.595, 9.95], [2.828, 2.824, 12.029], [6.371, 1.542, 8.408], [6.106, 6.777, 6.008], [3.867, 9.672, 16.636], [8.414, 3.063, 7.686], [5.112, 5.533, 5.605], [2.404, 9.784, 9.965], [1.471, 6.856, 6.066], [6.242, 8.223, 10.079], [10.384, 8.918, 9.789], [4.819, 0.511, 5.264], [0.053, 5.649, 10.98], [8.879, 8.308, 6.945], [4.108, 3.64, 11.366], [3.632, 4.993, 7.652], [3.628, 3.132, 5.618], [1.047, 8.083, 14.682], [9.519, 2.875, 11.4], [8.173, 0.309, 12.739], [6.633, 8.012, 12.677], [1.202, 9.896, 6.011], [1.726, 8.403, 5.531], [5.398, 4.603, 11.329], [1.096, 9.805, 7.615], [4.09, 7.516, 8.694], [7.354, 10.024, 5.532], [6.616, 3.438, 11.394], [1.596, 3.409, 11.11], [9.827, 5.882, 12.442], [10.402, 6.494, 5.798], [3.968, 9.246, 23.302], [9.225, 9.241, 23.314], [5.115, 0.493, 23.736], [5.154, 0.692, 17.312], [5.578, 3.006, 14.509], [0.189, 2.241, 21.917], [8.324, 7.502, 18.085], [5.44, 5.745, 21.917], [5.111, 3.996, 23.731], [6.806, 7.505, 20.133], [3.964, 5.743, 23.301], [7.971, 2.242, 21.731], [2.872, 2.315, 19.61], [1.306, 0.493, 22.199], [8.985, 2.732, 16.104], [2.914, 5.761, 19.639], [3.849, 1.79, 16.197], [10.5, 7.342, 18.582], [0.192, 9.243, 21.918], [7.966, 5.745, 21.73], [9.744, 8.966, 19.524], [9.596, 2.759, 18.901], [1.315, 0.786, 19.927], [1.301, 7.492, 22.195], [1.978, 9.443, 15.943], [0.144, 0.087, 18.503], [9.647, 5.491, 19.219], [2.675, 0.498, 23.674], [7.916, 6.361, 16.405], [10.368, 7.488, 23.729], [7.671, 5.784, 19.564], [5.11, 7.494, 23.732], [4.53, 4.705, 16.435], [6.071, 9.34, 17.987], [7.929, 0.494, 23.692], [4.735, 7.926, 17.269], [3.965, 2.243, 23.304], [4.274, 6.92, 18.865], [2.714, 5.74, 21.712], [8.665, 0.457, 18.46], [1.302, 3.991, 22.196], [2.72, 9.254, 21.714], [3.935, 4.031, 19.429], [5.446, 9.246, 21.922], [7.663, 2.106, 19.406], [6.48, 2.314, 17.792], [2.671, 3.994, 23.67], [9.223, 2.239, 23.313], [0.186, 5.74, 21.913], [1.82, 2.751, 17.841], [7.926, 7.494, 23.687], [6.556, 3.994, 22.213], [10.368, 3.99, 23.731], [6.573, 0.724, 15.718], [2.718, 2.241, 21.713], [8.503, 9.548, 13.693], [2.672, 7.495, 23.664], [6.775, 0.468, 20.126], [7.679, 9.242, 19.401], [6.918, 3.95, 20.086], [9.22, 5.739, 23.312], [1.355, 4.163, 15.778], [7.925, 3.992, 23.687], [7.975, 9.251, 21.731], [2.134, 2.083, 15.463], [10.372, 0.49, 23.734], [1.41, 4.03, 20.051], [6.56, 0.494, 22.216], [1.86, 0.297, 14.442], [5.445, 2.244, 21.923], [6.555, 7.494, 22.214], [0.324, 5.611, 13.624], [7.074, 5.172, 17.797], [7.182, 4.757, 15.214], [5.927, 7.022, 15.96], [2.873, 7.39, 16.348], [4.202, 1.093, 18.984], [7.261, 2.554, 15.426], [8.514, 4.918, 12.545], [2.619, 2.936, 13.601], [5.081, 5.17, 14.746], [0.57, 9.824, 13.395], [1.606, 5.689, 18.0], [10.062, 6.164, 16.604], [1.382, 7.222, 20.042], [1.427, 6.157, 15.344], [0.803, 8.832, 17.51], [0.351, 4.063, 18.157], [3.183, 5.795, 14.226], [9.213, 7.4, 12.233], [9.755, 7.429, 10.281], [5.483, 4.047, 18.21], [1.059, 0.666, 16.758], [6.323, 1.54, 10.795]]}, "structure_after_r2SCAN": {"cell_angstrom": [10.5, 10.5, 29.0], "elements": "O O O Si O Si O Si O O O Si Si O Si O Si O O Si O O O Si Si O O O Si Si O Si O Si O Si O Si O Si O O Si O Si O O O O Si O O O O O O O O O O Si O Si O Si O O O O O Si O Hf Hf O Hf O O O O O O Hf O Hf Hf O Hf O Hf O O O O O Hf Hf Hf O O Hf O Hf O O O O Hf Hf O O O Hf O O O Hf O O Hf O O O Hf O O O O O O Hf O Hf O O O Hf O O Hf O O Hf O O O O O O U O O U Li O O O U O U O O Li Li O Li", "tags": "1110100110100011111010010000001110010101011001001011010100111100100011102221121221221211112211121112121211212121221211222122212121112122121212211111111111111111111111", "positions_angstrom": [[2.3, 5.533, 9.756], [2.968, 1.175, 11.63], [4.716, 0.469, 9.902], [3.048, 6.274, 8.496], [5.467, 5.618, 10.007], [3.704, 4.766, 6.031], [3.866, 1.414, 7.541], [3.501, 10.39, 10.86], [9.536, 0.326, 11.945], [5.513, 8.206, 5.416], [5.389, 5.401, 12.683], [8.765, 9.824, 6.349], [5.03, 0.634, 8.358], [2.208, 0.648, 5.592], [9.717, 1.377, 10.729], [4.402, 9.302, 11.704], [5.613, 7.036, 9.116], [6.877, 10.335, 11.715], [8.309, 1.396, 9.885], [8.962, 6.721, 6.54], [8.141, 7.072, 14.651], [8.94, 5.704, 7.82], [10.147, 10.12, 5.504], [1.017, 4.597, 10.167], [7.987, 1.631, 8.336], [7.657, 6.452, 5.57], [0.04, 3.918, 8.977], [5.44, 9.821, 7.467], [5.764, 9.775, 5.86], [8.961, 4.293, 8.616], [7.813, 1.64, 13.487], [5.989, 8.941, 11.528], [0.425, 0.978, 9.749], [3.611, 1.467, 5.941], [2.461, 5.691, 5.428], [8.055, 7.936, 13.371], [8.666, 0.412, 7.539], [8.139, 3.819, 11.378], [1.766, 6.825, 7.675], [0.878, 9.921, 9.246], [6.324, 6.992, 7.614], [8.12, 4.557, 9.925], [2.755, 2.76, 12.017], [6.371, 1.542, 8.408], [6.106, 6.777, 6.008], [3.588, 9.442, 16.593], [8.414, 3.063, 7.686], [5.112, 5.533, 5.605], [2.378, 9.734, 9.937], [1.471, 6.856, 6.066], [6.239, 8.201, 10.071], [10.34, 8.898, 9.765], [4.819, 0.511, 5.264], [0.007, 5.648, 10.957], [8.879, 8.308, 6.945], [4.048, 3.572, 11.365], [3.632, 4.993, 7.652], [3.628, 3.132, 5.618], [0.76, 7.842, 14.694], [9.441, 2.843, 11.421], [8.108, 0.265, 12.792], [6.587, 7.969, 12.657], [1.202, 9.896, 6.011], [1.726, 8.403, 5.531], [5.322, 4.561, 11.319], [1.096, 9.805, 7.615], [4.09, 7.516, 8.694], [7.354, 10.024, 5.532], [6.552, 3.397, 11.364], [1.546, 3.398, 11.102], [9.757, 5.835, 12.417], [10.402, 6.494, 5.798], [3.567, 9.03, 23.23], [8.824, 9.025, 23.242], [4.714, 0.277, 23.664], [4.844, 0.478, 17.295], [5.364, 2.868, 14.488], [-0.213, 2.025, 21.846], [8.004, 7.299, 18.033], [5.039, 5.529, 21.845], [4.71, 3.78, 23.66], [6.439, 7.297, 20.044], [3.563, 5.526, 23.23], [7.57, 2.025, 21.66], [2.473, 2.093, 19.545], [0.905, 0.277, 22.128], [8.768, 2.738, 16.271], [2.542, 5.54, 19.574], [3.55, 1.559, 16.152], [10.167, 7.145, 18.51], [-0.21, 9.027, 21.847], [7.565, 5.528, 21.659], [9.412, 8.773, 19.442], [9.244, 2.573, 18.992], [0.933, 0.574, 19.837], [0.9, 7.276, 22.124], [1.698, 9.241, 15.896], [-0.204, -0.131, 18.412], [9.291, 5.278, 19.159], [2.274, 0.282, 23.603], [7.652, 6.167, 16.366], [9.967, 7.271, 23.658], [7.303, 5.572, 19.514], [4.709, 7.277, 23.661], [4.208, 4.5, 16.355], [5.775, 9.138, 17.922], [7.528, 0.277, 23.621], [4.472, 7.712, 17.239], [3.564, 2.026, 23.232], [3.919, 6.684, 18.789], [2.312, 5.523, 21.641], [8.324, 0.281, 18.414], [0.901, 3.775, 22.125], [2.318, 9.038, 21.643], [3.536, 3.802, 19.357], [5.045, 9.03, 21.851], [7.312, 1.901, 19.41], [6.153, 2.121, 17.744], [2.27, 3.778, 23.599], [8.822, 2.022, 23.242], [-0.215, 5.524, 21.842], [1.39, 2.532, 17.755], [7.524, 7.278, 23.616], [6.155, 3.778, 22.142], [9.966, 3.774, 23.66], [6.329, 0.594, 15.687], [2.317, 2.025, 21.642], [8.46, 9.48, 13.711], [2.27, 7.279, 23.593], [6.395, 0.255, 20.043], [7.35, 9.038, 19.374], [6.516, 3.747, 20.009], [8.819, 5.523, 23.241], [1.109, 3.963, 15.678], [7.524, 3.776, 23.616], [7.574, 9.035, 21.66], [1.866, 1.873, 15.398], [9.971, 0.274, 23.663], [1.005, 3.821, 19.95], [6.159, 0.278, 22.145], [1.627, 0.082, 14.372], [5.044, 2.027, 21.852], [6.154, 7.278, 22.142], [0.23, 5.44, 13.574], [6.754, 4.962, 17.725], [6.98, 4.569, 15.147], [5.646, 6.799, 15.893], [2.624, 7.177, 16.287], [3.816, 0.885, 18.907], [7.039, 2.401, 15.517], [8.403, 4.935, 12.484], [2.476, 2.784, 13.577], [4.852, 4.967, 14.691], [0.312, 9.654, 13.347], [1.27, 5.466, 17.899], [9.747, 5.894, 16.575], [1.015, 6.996, 19.968], [1.219, 5.936, 15.373], [0.515, 8.609, 17.451], [-0.082, 3.845, 18.089], [2.976, 5.574, 14.183], [9.188, 7.377, 12.279], [9.702, 7.429, 10.313], [5.138, 3.833, 18.218], [0.747, 0.435, 16.659], [6.276, 1.506, 10.796]]}, "run_times": ["melt and quench of 2 cells with the learned potential PET-MAD, 64 runs (166 atoms): 2,204 to 5,526 s each on 4 vCPUs (AMD EPYC, Intel Xeon).", "r²SCAN relaxation, 127 runs (166 atoms): 460 to 5,782 s each on 16 vCPUs (AMD EPYC, Intel Xeon).", "HSE06 single point, 4 runs (166 atoms): 668 to 1,312 s each on 16 vCPUs (AMD EPYC, Intel Xeon)."]}